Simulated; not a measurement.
{"series": "N in place of Sb at the dislocations of AlSb", "what_changes": "the dislocation", "about": "These values are gathered from the members' own records, and the series may have further members that aren't given here. A pair of members is compared in the methods that have both. The methods disagree on it if two put it in opposite orders, each by more than any stated margin, and it's otherwise too close to tell if one is within that margin. Signs are counted likewise. A percentage is null where the mean size is within the margin. Agreement between methods doesn't show that they're right.", "quantities": [{"quantity": "the binding energy at the best place found, with the Fermi level at mid-gap unless a note says otherwise, in eV (positive for attraction)", "methods_and_checks": ["Plane-wave PAW DFT, on periodic arrays of dislocations 1 to 4 nm apart. r²SCAN relaxed the structures, and the other methods are single points. This kind of calculation missed its small check against measurements. In Si, r²SCAN binds neutral O 44% and neutral B 90% more strongly than measured, and neutral Au 53% more weakly, though measurements average over sites. A weaker check of sites, mostly against images of nitride alloys, passed with 9 of 10: in eight cases in GaN, AlN and diamond (four from one experiment) r²SCAN puts the solute on the observed side of the core, as its size alone would, and in GaN it picks the dislocation that gathers more Al, but not the one that gathers more Mg. Binding energies in other hosts, and the charge levels, are unchecked."], "members": [{"member": "30° Shockley partial (Al core)", "r²SCAN": 0.7, "HSE06": 0.73, "dielectric-dependent r²SCAN hybrid": 0.73}, {"member": "30° Shockley partial (Sb core)", "note": "Its charge is −2 at the core and 0 in the perfect crystal. Its record lists doubts.", "r²SCAN": 1.69, "HSE06": 1.55, "dielectric-dependent r²SCAN hybrid": 1.72}, {"member": "90° Shockley partial (Al core; double period)", "r²SCAN": 0.9, "HSE06": 0.94, "dielectric-dependent r²SCAN hybrid": 0.94}, {"member": "90° Shockley partial (Sb core; double period)", "note": "Its charge is −2 at the core and 0 in the perfect crystal. Its Fermi level is 40% of the way up the gap. Its record lists doubts.", "r²SCAN": 1.73, "HSE06": 1.57, "dielectric-dependent r²SCAN hybrid": 1.72}], "agreement": {"margin": 0.03, "all methods": {"on_each_member's_sign": {"agree": 4, "disagree": 0}, "on_each_pair's_order": {"agree": 5, "disagree": 0, "too_close_to_tell": 1}}, "HSE06 against r²SCAN": {"on_each_member's_sign": {"agree": 4, "disagree": 0}, "on_each_pair's_order": {"agree": 5, "disagree": 0, "too_close_to_tell": 1}, "mean_difference": -0.0575, "mean_absolute_difference_as_percent_of_the_mean_size": 7.4, "mean_absolute_difference_in_changes_between_members_as_percent_of_their_mean_size": 19.8}, "dielectric-dependent r²SCAN hybrid against r²SCAN": {"on_each_member's_sign": {"agree": 4, "disagree": 0}, "on_each_pair's_order": {"agree": 5, "disagree": 0, "too_close_to_tell": 1}, "mean_difference": 0.0225, "mean_absolute_difference_as_percent_of_the_mean_size": 2.2, "mean_absolute_difference_in_changes_between_members_as_percent_of_their_mean_size": 3.9}}}]}